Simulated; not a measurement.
{"formula": "Pd8Ge", "space_group": "I4/mmm", "property": "orbital make-up of the electronic states", "method": {"name": "r²SCAN, with Löwdin's projections of the states", "program": "our DFT code", "known_error": "In our tests on 61 crystals, our DFT code and VASP agreed within 0.05 eV on a centre and 1 point on a share nine times in ten, but another choice of orbitals often changes a share by 10 to 60% of itself, and typically moves a centre by 0.1 eV, or by 0.3 for an early metal's d and 0.7 for a metal's p."}, "notes": ["Our DFT code projects the states on free atoms' orbitals, made orthogonal by Löwdin's method, and our own script averages over energy, so counts and shares are approximate.", "A shell's centre is the mean energy of the middle 80% of its filled states, over all its element's atoms, and its marks are the means around their 10% and 90% points. Its count includes its share of the bonds, so a formally empty shell has one too.", "Energies are from the Fermi level, and states are counted down to −12 eV, or −17 for Ge 4s and Ge 4p. A shell may have gaps between its marks, so its centre is a mean and needn't be a level. Weight in a distant band can pull a mark far out, and the centre too.", "Densities of states are of both spins, and are converged to about 5%, except beside narrow peaks and in dips. Those at the Fermi level are averaged over about 0.1 eV, so beside a steep edge they take in its tail.", "The rest of the states lies in shells that aren't named, such as most elements' outer s, or in no orbital, as between the atoms. Most metals' empty p shells aren't projected on, so their neighbours' counts and shares take in part of that weight."], "structure": {"cell": {"a": 8.233, "c": 3.933}, "sites": [["Pd", "8h", 0.3361, 0.3361, 0], ["Pd", "8i", 0.3305, 0, 0], ["Ge", "2a", 0, 0, 0]], "relaxed_in": "r²SCAN", "starting_structure": "a calculated one from the Alexandria database"}, "values": {"filled_shells": {"Pd 4d": {"electrons_per_atom": 9.3, "centre_eV": -2.62, "lower_mark_eV": -4.7, "upper_mark_eV": -0.6}, "Ge 4s": {"electrons_per_atom": 1.4, "centre_eV": -9.12, "lower_mark_eV": -10.2, "upper_mark_eV": -2.2}, "Ge 4p": {"electrons_per_atom": 2.5, "centre_eV": -4.38, "lower_mark_eV": -5.8, "upper_mark_eV": -1.5}}, "states_at_the_fermi_level_per_eV_per_atom": 1.16, "mean_states_per_eV_per_atom_in_ranges_from_the_fermi_level": {"−1.5 to 0 eV": 1.64, "−0.3 to 0 eV": 1.31, "0 to 0.3 eV": 0.73, "0 to 1.5 eV": 0.4}, "shares_at_the_fermi_level_percent": {"Pd 4d": 90, "Ge 4s": 2, "Ge 4p": 2, "the rest": 6}, "states_at_the_fermi_level_per_eV_per_atom_of_its_element": {"Pd 4d": 1.18, "Ge 4s": 0.21, "Ge 4p": 0.2}}, "ground_state": {"method": "r²SCAN", "program": "our DFT code", "energy_above_hull_meV_per_atom": 42, "magnetic_order": "none"}, "notes_on_the_results": {"notes": ["Within 1.5 eV of the Fermi level the density of states, per eV and atom and averaged over about 0.1 eV, is highest (2.15) at −0.75 eV. Within 1.5 eV of the Fermi level it is lowest (0.23) at +1.35 eV."]}, "run_times": {"this_property": ["Our DFT code, r²SCAN single point with density of states (9 atoms, 10×10×10 k-mesh, 19×19×19 k-mesh for the density of states): 30 s on 16 vCPUs (AMD EPYC)."]}}